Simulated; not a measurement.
{"formula": "K2MgMnF6", "space_group": "Fm-3m", "property": "relaxed structure and formation energy", "method": {"name": "r²SCAN+U (U = 1.7 eV on Mn)", "program": "dft", "known_error": "On oxides and halides with a U in our tests, it missed measured formation enthalpies by 0.03 eV per atom and volumes by 1% on average. Its competing phases and elements may have used any of our builds. Put on one zero, their energies agreed within 0.13 meV per atom in nine of ten, but about one magnetic run in fifty ended in another state."}, "notes": ["A learned potential took the relaxation's first steps, and DFT finished it. No distortion of lower symmetry was looked for, except any that an order of spins or orbitals brings, so the crystal may be unstable against one.", "The hull is built from a list of measured and predicted phases of these elements, in the same method. Most of those were relaxed by a learned potential and then loosely by DFT, which in a few left the potential's cell as it was.", "The energies of the metals with a U, and of O₂, F₂ and Cl₂, each have a shift that is fitted to measured formation enthalpies.", "In our tests on fluorides of Cr and Co, the method favoured the metal's higher valence by about 0.2 eV per metal atom, which bears on the energy above the hull.", "The formation energy is relative to bcc K, hcp Mg, Mn's fitted energy and F₂'s fitted energy.", "Our list of phases has no other structure of this formula, so none was compared.", "Its gap is called direct or indirect in the zone of the magnetic cell, which is twice as large as the crystal's primitive cell and folds its bands.", "In our tests on five chlorides and bromides, the gap in r²SCAN with a U was up to 1.5 eV too narrow. We have tested no fluoride, whose gap may be several eV too narrow.", "r²SCAN+U can choose the wrong magnetic order, or give one to a crystal that really has none."], "values": {"formation_energy_eV_per_atom": -3.312, "energy_above_hull_meV_per_atom": 1, "band_gap_eV": 4.67, "gap_is_direct": true, "least_direct_gap_eV": 4.67, "density_g_per_cm3": 3.31, "volume_Å3_per_atom": 13.63, "magnetic_order": "antiferromagnetic", "kind_of_order_is_decided_in_this_method": true, "net_moment_μB_per_formula_unit": 0.0, "dimensions_of_bonding": 3, "is_polar": false, "nearest_neighbours_Å": {"Mg–F": 1.98, "Mn–F": 2.1, "K–F": 2.89}, "neighbours": {"K": "12 F at 2.89 Å [KF₁₂ cuboctahedron]", "Mg": "6 F at 1.98 Å [MgF₆ octahedron]", "Mn": "6 F at 2.10 Å [MnF₆ octahedron]", "F": "1 Mg at 1.98 Å, 1 Mn at 2.10 Å and 4 K at 2.89 Å"}, "shortest_distances_of_other_pairs_Å": {"K–Mg": 3.54, "K–Mn": 3.54}, "lowest_mixture_of_other_formulas": [{"formula": "KMgF3", "space_group": "Pm-3m", "share_of_atoms": 0.5, "formation_energy_eV_per_atom": -3.59, "structure_is_from": "the Materials Project"}, {"formula": "KMnF3", "space_group": "I4/mcm", "share_of_atoms": 0.5, "formation_energy_eV_per_atom": -3.037, "structure_is_from": "the Materials Project"}], "energy_above_that_mixture_meV_per_atom": 1}, "structure": {"cell": {"a": 8.168}, "sites": [["K", "8c", 0.25, 0.25, 0.25], ["Mg", "4a", 0, 0, 0], ["Mn", "4b", 0.5, 0.5, 0.5], ["F", "24e", 0.2424, 0, 0]], "relaxed_in": "r²SCAN+U (U = 1.7 eV on Mn)", "before_relaxation": {"source": "a calculated one from the Alexandria database", "space_group": "Fm-3m", "cell": {"a": 8.302}, "sites": [["K", "8c", 0.25, 0.25, 0.25], ["Mg", "4a", 0, 0, 0], ["Mn", "4b", 0.5, 0.5, 0.5], ["F", "24e", 0.2427, 0, 0]]}}, "notes_on_the_results": {"notes": ["The lowest orders that were compared lie within 1 meV per magnetic atom of each other, so in this method the crystal would order only below about 10 K, if at all, unless other pairs of spins couple more strongly.", "Through its 6 F, Mg shares corners with 6 Mn. Through its 6 F, Mn shares corners with 6 Mg. That count leaves out K.", "The relaxed crystal is itself among the listed phases, one from Alexandria.", "Occupations of the d shells' natural orbitals, out of 1 for each spin, with U = 1.7 eV on Mn: Mn, majority 1.00 × 5 and minority 0.07 × 2, 0.03 × 3."]}, "run_times": {"relaxation_and_ground_state": ["The learned potential PET-OMat, first guess at the structure, which DFT may not use (10 atoms): 12 s on 4 vCPUs (Intel Xeon).", "r²SCAN+U single point, 6 runs (spin-polarised): from 4 s (10 atoms, 4×4×4 k-mesh) to 13 s (10 atoms, 7×7×7 k-mesh) on 4 vCPUs, summing to 51 s.", "r²SCAN+U single point (20 atoms, 216 k-points, spin-polarised): 5 s on 16 vCPUs (AMD EPYC).", "r²SCAN+U relaxation (10 atoms, 4×4×4 k-mesh, spin-polarised, 5 steps): 16 s on 4 vCPUs (Intel Xeon).", "r²SCAN+U single point with band energies, 2 runs (20 atoms, 216 k-points, spin-polarised): 29 s (bands at 20 k-points) and 33 s (bands at 65 k-points) on 16 vCPUs (Intel Xeon).", "Together these used 23 vCPU-minutes."]}}